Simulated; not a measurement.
{"formula": "CaWO4", "space_group": "I4_1/a", "property": "the electronic and static permittivities, Born charges and optical vibrations at Γ", "method": {"name": "the dielectric response, starting from the crystal as relaxed in B3LYP", "program": "our DFT code", "run_in": "B3LYP", "as_run": ["Our DFT code calculated the response to a field and the vibrations at Γ by perturbation theory in B3LYP, for the relaxed crystal. The force constants come from a coarser k-mesh than usual, and are corrected by the change that r²SCAN shows between the two."], "by_quantity": ["birefringence: B3LYP, of the electrons alone, at long wavelengths; in size", "refractive index: B3LYP, of the electrons alone, at long wavelengths"], "in_general": "Perturbation theory gives the electronic permittivity and, except in most magnets, the Born charges. Where it can't take the ground state's functional, another stands in. Harmonic vibrations give the ions' part. Against measurements, r²SCAN's electronic permittivity was typically 5% off (HSE06's 2%), at worst 31% high or 66% low, and the top frequency 3%. Across 120 crystals, r²SCAN's static permittivity was typically 4% off below 20, and 21% above. Our DFT code gives the electrons' response and force constants. A repeat uses VASP. Our own scripts take slopes where runs give only forces or Berry phases, impose symmetry and sum rules, find the modes, and apply Gonze and Lee's formulas."}, "notes": ["Our DFT code calculated the response to a field and the vibrations at Γ by perturbation theory in B3LYP, for the relaxed crystal. The force constants come from a coarser k-mesh than usual, and are corrected by the change that r²SCAN shows between the two."], "structure": {"origin_choice": 2, "cell": {"a": 5.308, "c": 11.543}, "sites": [["Ca", "4a", 0, 0.25, 0.125], ["W", "4b", 0, 0.25, 0.625], ["O", "16f", 0.1478, 0.0087, 0.7095]], "relaxed_in": "B3LYP", "starting_structure": "a measured one from the Crystallography Open Database"}, "values": {"electronic_permittivity": 3.36, "static_permittivity": 10.5, "refractive_index": 1.834, "birefringence": 0.007, "lowest_optical_vibration_at_Γ_in_cm⁻¹": 89, "highest_vibration_at_Γ_without_the_longitudinal_shift_in_cm⁻¹": 926, "highest_vibration_at_Γ_with_the_longitudinal_shift_in_cm⁻¹": 926}, "notes_on_the_results": {"notes": ["Electronic permittivity ε∞, with the ions held: 3.35 in the plane of a and b and 3.38 along c, with a mean of 3.36. Well below the gap and above the vibrations, the mean gives a refractive index of 1.834, and the birefringence is 0.007, with the higher index for a field along c.", "Born charges in e, as means over directions: Ca +2.80, W +4.54, O −1.83 (principal values −3.21, −1.22 and −1.08).", "Static permittivity, with the ions free and the cell held: 10.9 in the plane of a and b and 9.74 along c, with a mean of 10.5. Of the 7.18 that the ions add to the mean, 3.73 comes from the vibration at 182 cm⁻¹ (kinetic energy 81% Ca and 12% O), 1.16 from that at 238 cm⁻¹ (85% O) and 0.67 from that at 295 cm⁻¹ (89% O and 10% W). The lowest vibration that adds 0.1 or more is at 162 cm⁻¹ (77% Ca and 18% W), and adds 0.61. The polar vibrations' mean frequency, weighted by what each adds and taken over inverse squares, is 207 cm⁻¹.", "Optical vibrations at Γ, without the longitudinal shift, run from 89 to 926 cm⁻¹, and number 33. The lowest one's kinetic energy is 84% W and 14% O, and the highest one's 100% O. With the field that a long polar wave brings, the polar vibrations reach 901 cm⁻¹ at most, so the highest frequency is still the 926 of one that isn't polar."]}, "run_times": {"this_calculation": ["Our DFT code, B3LYP DFPT Γ-point phonons with their ground state (12 atoms, 32 k-points): 6.7 min on 16 vCPUs (Intel Xeon).", "Our DFT code, r²SCAN DFPT Γ-point phonons with their ground state, 2 runs (12 atoms): 96 s (32 k-points) and 1.9 min (75 k-points) on 16 vCPUs (Intel Xeon).", "Our DFT code, B3LYP single point (12 atoms, 16 k-points): 24 s on 16 vCPUs (Intel Xeon).", "Our DFT code, B3LYP DFPT permittivity and Born charges with their ground state (12 atoms, 16 k-points): 3.9 min on 16 vCPUs (Intel Xeon).", "Together these used 3.9 vCPU-hours."]}}